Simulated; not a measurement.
{"formula": "Ca2MgAg3", "space_group": "P-3m1", "property": "orbital make-up of the electronic states", "method": {"name": "r²SCAN, with Löwdin's projections of the states", "program": "our DFT code", "known_error": "In our tests on 61 crystals, our DFT code and VASP agreed within 0.05 eV on a centre and 1 point on a share nine times in ten, but another choice of orbitals often changes a share by 10 to 60% of itself, and typically moves a centre by 0.1 eV, or by 0.3 for an early metal's d and 0.7 for a metal's p."}, "notes": ["Our DFT code projects the states on free atoms' orbitals, made orthogonal by Löwdin's method, and our own script averages over energy, so counts and shares are approximate.", "A shell's centre is the mean energy of the middle 80% of its filled states, over all its element's atoms, and its marks are the means around their 10% and 90% points. Its count includes its share of the bonds, so a formally empty shell has one too.", "Energies are from the Fermi level, and states are counted down to −12 eV. A shell may have gaps between its marks, so its centre is a mean and needn't be a level. Weight in a distant band can pull a mark far out, and the centre too.", "Densities of states are of both spins, and are converged to about 5%, except beside narrow peaks and in dips. Those at the Fermi level are averaged over about 0.1 eV, so beside a steep edge they take in its tail.", "The empty d shell of Ca is projected on for the shares, and not for the counts.", "The d shell of Ca is wide enough to take in part of the neighbours' states, so its weight at the Fermi level can be too high."], "caution": "Some of these results are doubtful; see the notes after them.", "structure": {"cell": {"a": 5.071, "c": 12.297}, "sites": [["Ca", "1a", 0, 0, 0], ["Ca", "1b", 0, 0, 0.5], ["Ca", "2d", "1/3", "2/3", 0.1789], ["Mg", "2d", "1/3", "2/3", 0.6641], ["Ag", "2c", 0, 0, 0.2563], ["Ag", "2d", "1/3", "2/3", 0.4268], ["Ag", "2d", "1/3", "2/3", 0.9047]], "relaxed_in": "r²SCAN", "starting_structure": "a calculated one from the Alexandria database"}, "values": {"filled_shells": {"Ag 4d": {"electrons_per_atom": 9.9, "centre_eV": -5.08, "lower_mark_eV": -5.4, "upper_mark_eV": -4.6}}, "states_at_the_fermi_level_per_eV_per_atom": 0.51, "mean_states_per_eV_per_atom_in_ranges_from_the_fermi_level": {"−1.5 to 0 eV": 0.34, "−0.3 to 0 eV": 0.46, "0 to 0.3 eV": 0.56, "0 to 1.5 eV": 0.49}, "shares_at_the_fermi_level_percent": {"Ca 3d": 39, "Ag 4d": 3, "the rest": 58}, "states_at_the_fermi_level_per_eV_per_atom_of_its_element": {"Ca 3d": 0.59, "Ag 4d": 0.027}}, "ground_state": {"method": "r²SCAN", "program": "our DFT code", "energy_above_hull_meV_per_atom": 40, "magnetic_order": "none"}, "notes_on_the_results": {"notes": ["Within 1.5 eV of the Fermi level the density of states, per eV and atom and averaged over about 0.1 eV, is highest (0.58) at +0.15 eV. Within 1.5 eV of the Fermi level it is lowest (0.26) at −1.35 eV.", "The rest of the states lies in shells that aren't named, such as most elements' outer s, or in no orbital, as between the atoms. At the Fermi level it is so large that the named shells are a poor description. Most metals' empty p shells aren't projected on, so their neighbours' counts and shares take in part of that weight.", "The remaining notes are on the crystal's structure and ground state.", "Another structure of this formula, one from the Materials Project in space group P6_3/mmc, lies 14 meV per atom below the crystal."]}, "run_times": {"this_property": ["Our DFT code, r²SCAN single point with density of states, 2 runs (12 atoms, 192 k-points, 1,350-point k-mesh for the density of states): 15 to 19 s each on 16 vCPUs (AMD EPYC).", "Of these, the runs added for the analysis of the shells (methods run: r²SCAN) used 4.0 vCPU-minutes.", "Of these, the runs added for the analysis of the Fermi level (methods run: r²SCAN) used 5.1 vCPU-minutes.", "A calculation may also rest on runs that weren't added for it."]}}